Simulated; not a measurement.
{"formula": "Na2BeSiO4", "space_group": "P2_1/c", "property": "point defect", "of": {"defect": "N on O's site", "site": ["O", "4e", 0.4385, 0.168, 0.9254]}, "method": {"name": "DD-RSH-CAM supercell at one k-point, with the atoms held where r²SCAN left them after a search in PBEsol, and corrected for its size", "program": "VASP 6.6.1, with our DFT code for the band gap and the permittivities, and pydefect 0.10.1 for the correction", "known_error": "Four deep acceptors' levels were 0.4 to 1.2 eV deeper than measured."}, "notes": ["Only the nearest neighbours are listed, so longer bonds may be left out.", "In our tests on nine oxides of Zn, Cd or main-group metals, DD-RSH-CAM's gap was always wider than the measured one, by 0.7 eV on average. So this gap may be too wide, and levels may lie nearer one edge or both than is given.", "The remaining notes are on the crystal's structure and ground state.", "The gap in r²SCAN is typically 20 to 30% too narrow, by our tests."], "caution": "Some of these results are doubtful; see the notes after them.", "values": {"host_band_gap_eV": 9.28, "stable_charges": null, "transition_levels": [{"charges": "+1/0", "above_valence_band_eV": null, "below_conduction_band_eV": null}, {"charges": "0/-1", "above_valence_band_eV": 5.15, "below_conduction_band_eV": 4.12}]}, "structure": {"cell": {"a": 7.023, "b": 4.938, "c": 9.896, "beta": 90.03}, "sites": [["Na", "4e", 0.0015, 0.2097, 0.1102], ["Na", "4e", 0.2642, 0.6837, 0.1397], ["Be", "4e", 0.499, 0.6582, 0.412], ["Si", "4e", 0.278, 0.156, 0.3419], ["O", "4e", 0.0605, 0.2354, 0.3756], ["O", "4e", 0.3143, 0.6635, 0.8787], ["O", "4e", 0.3174, 0.207, 0.1807], ["O", "4e", 0.4385, 0.168, 0.9254]], "relaxed_in": "r²SCAN", "starting_structure": "a calculated one from the Materials Project"}, "ground_state": {"method": "r²SCAN", "program": "our DFT code", "energy_above_hull_meV_per_atom": 0, "magnetic_order": "none"}, "notes_on_the_results": {"notes": ["Charges from +1 to −1 were calculated, in a supercell of 128 atoms whose images lie 12.1 Å apart. There, at one mean-value k-point, away from Γ, VASP relaxed eleven defect structures with PBEsol, and then, with r²SCAN, the best at each charge that the defect held. A relaxation stops, often at its first step in the second functional, once it is predicted to gain under 4 meV more in the first or 8 meV in the second, and that gain is counted. One that runs out of steps may have up to 50 meV left. The size correction (after Kumagai and Oba) uses a static permittivity of 4.8 to 7.7 by axis. Of three sites it is on the one that is lowest at a charge of −1, by 0.25 and 0.58 eV in PBEsol. Its other charges were started only there, and on another site its levels may differ. Of the four sites that O has, only three were calculated.", "VASP then ran DD-RSH-CAM on three of the defect's structures and on the perfect cell, with the atoms held. Those are the states that were stable in r²SCAN or might become so, and the hybrid hasn't tested any other charge. The valence-band top is the perfect cell's highest level, moved by r²SCAN's step from its k-point to the true top, and the gap of 9.3 eV is DD-RSH-CAM's by our DFT code. DD-RSH-CAM's share of exact exchange falls from 100% at short range to 40% at long range, which is the inverse of the crystal's electronic permittivity, and is half way between at 0.3 Å.", "The study in r²SCAN has these doubts. At a charge of +1, but for the move of the valence-band top to HSE06's, holes are bound hardly more deeply than in the perfect crystal, if at all, and may lie on the host. So that charge isn't counted. Whether a charge more positive than 0 is stable isn't known, since that turns on an energy that this method can't give. The hybrid ran only on its structures, so a level beside a charge of +1 isn't settled here either.", "As the Fermi level rises through the gap, the defect's charge seems to go from +1 to 0, then −1. (+1/0) isn't settled, and came out 1.00 eV above the valence-band top and 8.28 eV below the conduction-band bottom. (0/−1) lies 5.15 eV above the valence-band top and 4.12 eV below the conduction-band bottom.", "Counting from the valence-band top, the study from r²SCAN's energies, in HSE06's gap of 6.5 eV, has (+1/0) at 0.22 eV; (0/−1) at 3.10 eV. That puts (+1/0) 6.30 eV and (0/−1) 3.42 eV below HSE06's conduction-band bottom. Not all of that study's levels are settled.", "At a charge of −1, it has 2 Be at 1.63 Å, 1 Si at 1.64 Å and 1 Na at 2.28 Å, where O had 1 Si at 1.65 Å, 2 Be at 1.67 Å and 1 Na at 2.30 Å. At a charge of 0, with one unpaired electron and 80% of the atoms' spin on one N, it has 2 Be at 1.71 Å, 1 Si at 1.72 Å and 1 Na at 2.41 Å, where O had 1 Si at 1.65 Å, 2 Be at 1.67 Å and 1 Na at 2.30 Å. At a charge of +1, it has 2 Be at 1.72 Å, 1 Si at 1.72 Å and 1 Na at 2.57 Å, where O had 1 Si at 1.65 Å, 2 Be at 1.67 Å and 1 Na at 2.30 Å.", "At a charge of +1, DD-RSH-CAM leaves a force of 2.4 eV/Å, net of any in the perfect cell, on an atom, so that state might gain up to some tenths of an eV by relaxing."]}, "run_times": {"this_property": ["Our DFT code, r²SCAN DFPT permittivity and Born charges with their ground state (32 atoms, 32 k-points, further k-points of its own for the field's response): 25 s on 4 vCPUs (AMD EPYC 9R45).", "Our DFT code, RPA@r²SCAN dielectric matrix at one q-point with its ground state (32 atoms, 2 k-points, 1,432 empty bands, 150 eV screening cutoff): 49 s on 16 vCPUs (AMD EPYC).", "Our DFT code, DD-RSH-CAM single point (32 atoms, 18 k-points): 34 s on 16 vCPUs (AMD EPYC 9R45).", "Our DFT code, DD-RSH-CAM's screened stand-in single point with band energies (32 atoms, 18 k-points, bands at 1 k-point): 1.7 min on 16 vCPUs (Intel Xeon).", "Our DFT code, r²SCAN single point (32 atoms, 32 k-points): 15 s on 4 vCPUs (Intel Xeon 6975P-C).", "Our DFT code, HSE06 single point with band energies (32 atoms, 18 k-points, bands at 1 k-point): 2.2 min on 16 vCPUs (Intel Xeon).", "Our DFT code, r²SCAN single point with band energies (32 atoms, 72 k-points, bands at 4 k-points): 41 s on 4 vCPUs (Intel Xeon Platinum 8488C).", "Our DFT code, r²SCAN DFPT Γ-point phonons, permittivity and Born charges with their ground state (32 atoms, 32 k-points, further k-points of its own for the field's response): 40 s on 16 vCPUs (AMD EPYC).", "pydefect, finite-size charge corrections, 12 runs: 2 to 3 s each on 4 vCPUs, summing to 27 s.", "Its runs, timed or not, include those on the perfect crystal, and the semilocal search for the defect's structures."]}}